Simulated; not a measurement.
{"formula": "PbMnO3", "space_group": "Pm-3m", "property": "magnetic ground state among collinear orders", "method": {"name": "r²SCAN+U (U = 1.7 eV on Mn)", "program": "dft", "known_error": "On oxides and halides with a U in our tests, it told rightly whether a magnet has a net moment or is an antiferromagnet in 158 of 184, missed measured ordered moments by 0.3 μB on average, and gave an order to 10 of 11 that really have none. Its competing phases and elements may have used any of our builds. Put on one zero, their energies agreed within 0.13 meV per atom in nine of ten, but about one magnetic run in fifty ended in another state."}, "notes": ["The moments are spins alone, and a site's is that within a sphere whose radius is about 0.4 of its atom's shortest bond.", "The values with spin–orbit coupling rest on a further run, with no atom moved and the spins started along c. All the others leave it out.", "The polarisation is averaged over about 0.1 eV.", "Moments that are too large can reverse the polarisation's sign, as they do in iron."], "caution": "Some of these results are doubtful; see the notes after them.", "values": {"magnetic_order": "ferromagnetic", "kind_of_order_is_decided_in_this_method": true, "net_moment_μB_per_formula_unit": 3.01, "magnetisation_T": 0.61, "site_moments_μB": {"Pb": -0.03, "Mn": 2.87, "O": -0.07}, "spin_polarisation_at_fermi_level_percent": 89, "with_spin_orbit": {"sizes_of_spin_moments_μB": {"Mn": 2.87}, "net_spin_moment_μB_per_formula_unit": 3.03}, "without_it_on_the_same_k_points": {"sizes_of_spin_moments_μB": {"Mn": 2.86}, "net_spin_moment_μB_per_formula_unit": 3.04}, "list_of_orders": [{"order": "parallel spins", "energy_meV_per_magnetic_atom": 0}, {"order": "spins opposed in 2/3 of the Mn–Mn pairs at 3.85 Å", "energy_meV_per_magnetic_atom": 14.7}, {"order": "spins opposed in 1/3 of the Mn–Mn pairs at 3.85 Å", "energy_meV_per_magnetic_atom": 24}, {"order": "spins opposed in 1/6 of the Mn–Mn pairs at 3.85 Å", "energy_meV_per_magnetic_atom": 28}, {"order": "spins opposed in all of the Mn–Mn pairs at 3.85 Å", "energy_meV_per_magnetic_atom": 30}]}, "structure": {"cell": {"a": 3.852}, "sites": [["Pb", "1a", 0, 0, 0], ["Mn", "1b", 0.5, 0.5, 0.5], ["O", "3c", 0, 0.5, 0.5]], "relaxed_in": "r²SCAN+U (U = 1.7 eV on Mn)", "starting_structure": "a calculated one from the Open Quantum Materials Database"}, "ground_state": {"method": "r²SCAN+U", "program": "dft", "energy_above_hull_meV_per_atom": 146}, "notes_on_the_results": {"notes": ["By their coarse meshes of k-points, the list's energies can be several meV off.", "The crystal lies 146 meV per atom above another structure of this formula, one from Alexandria in space group R-3.", "The pairs that O bridges at over 140° are Mn–O–Mn at 3.85 Å (180°).", "This is the lowest state found from six collinear starts. The list's distances and energies, per Mn, are from rougher runs with fewer k-points, on the structure relaxed from parallel spins. With the two compared states relaxed and with the full k-points, the best other state lies 12.5 meV per Mn higher. The list leaves out the state without moments, which lies at +2469.", "The electrons with a U may settle in several states, and this is the lowest that a search found in this cell.", "It isn't a half-metal: the minority spin has a gap of 1.90 eV, but the Fermi level lies 0.12 eV below it.", "The crystal comes out as a metal with its U, which suits insulators: a U favours moments, and an order of charges or orbitals that would open a gap can be missed."]}}